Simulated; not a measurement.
{"formula": "PrPdAl", "space_group": "P-62m", "property": "plasma frequency and Fermi velocity", "method": {"name": "r²SCAN", "program": "Our DFT code and BoltzTraP2 26.3.1", "known_error": "In our tests on 28 metals, its plasma frequencies missed the measured ones by 13% in the median and were mostly too high, most of all in the magnets Fe and FeSn, at 1.7 and 2.6 times the measured."}, "notes": ["BoltzTraP2 interpolated the bands from 252 irreducible k-points. The sums over the Fermi surface are at 300 K, without spin–orbit coupling. The plasma frequency is Drude's, unscreened. All electrons are taken to have one mean free path λ, which isn't calculated. Correlations that make electrons heavier are left out.", "The remaining notes are on the crystal's structure and ground state.", "A real form can lie above another if it is made at high pressure or temperature. DFT can also misrank two forms, as r²SCAN puts rutile above anatase, and hcp Co above bcc.", "Pr is calculated as trivalent, with its 4f electrons held in the core, so their moment and levels are left out. Its PAW file is pslibrary's, regenerated with an added f projector that was set by agreement with VASP."], "caution": "The crystal's structure or ground state is in some doubt; see the notes after the results.", "structure": {"cell": {"a": 7.249, "c": 4.252}, "sites": [["Pr", "3f", 0.421, 0, 0], ["Pd", "1a", 0, 0, 0], ["Pd", "2d", "1/3", "2/3", 0.5], ["Al", "3g", 0.775, 0, 0.5]], "relaxed_in": "r²SCAN", "starting_structure": "a calculated one from the Materials Project"}, "values": {"plasma_frequency_eV": 3.23, "rms_fermi_velocity_1e5_m_per_s": 3.81, "resistivity_times_mean_free_path_1e-16_ohm_m2": 19.2, "lowest_plasma_frequency_eV": 2.58, "highest_plasma_frequency_eV": 4.24, "resistivity_times_mean_free_path_along_best_axis_1e-16_ohm_m2": 11.4, "resistivity_times_mean_free_path_along_worst_axis_1e-16_ohm_m2": 29.2}, "ground_state": {"method": "r²SCAN", "program": "our DFT code", "energy_above_hull_meV_per_atom": 8, "magnetic_order_without_4f_moments": "none"}, "notes_on_the_results": {"notes": ["The plasma frequency is 2.58 eV in the ab plane and 4.24 along c, with a root mean square of 3.23. On their own k-mesh, these sums have 0.59 states per eV and atom at the Fermi level.", "The resistivity times λ is 29.2 × 10⁻¹⁶ Ω m² in the ab plane and 11.4 along c, with a harmonic mean of 19.2.", "The remaining notes are on the crystal's structure and ground state.", "The crystal lies 8 meV per atom above another structure of this formula, one built by analogy with a form of PrPtAl, in space group Pnma."]}, "run_times": {"this_property": ["Our DFT code, r²SCAN single point with band energies (9 atoms, 324 k-points, bands at 48 k-points): 26 s on 4 vCPUs (AMD EPYC).", "Our DFT code, r²SCAN single point with band energies, 4 runs (9 atoms, 324 k-points): from 12 s (bands at 108 k-points) to 19 s (bands at 320 k-points) on 16 vCPUs (AMD EPYC), summing to 63 s.", "BoltzTraP2, band interpolation and Boltzmann transport, 3 runs (9 atoms, 7 bands): from 3 s (48 irreducible k-points) to 4 s (252 irreducible k-points) on 4 vCPUs (Intel Xeon), summing to 11 s.", "Together these used 19 vCPU-minutes."]}}